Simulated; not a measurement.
{"formula": "Tl2SnCl6", "space_group": "Fm-3m", "property": "band gap", "method": {"name": "HSE06, without phonons or spin–orbit coupling, but for the values that name the coupling", "program": "dft", "known_error": "In our tests on 150 semiconductors to which it gave 1 to 4 eV, HSE06 missed the measured gap by 0.3 eV on average, and was up to about 1 eV too narrow in ionic ones."}, "notes": ["The change that spin–orbit coupling makes to the gap is from HSE06 made self-consistent with it.", "In our tests on five halides of Tl or Pb, HSE06's gap with the coupling was 0.4 to 1.0 eV narrower than the measured one."], "values": {"band_gap_eV": 3.46, "gap_type": "indirect", "valence_top_at": "X", "conduction_bottom_at": "Γ", "least_direct_gap_eV": 3.69, "least_direct_gap_at": "Γ", "band_gap_with_spin_orbit_eV": 3.46, "least_direct_gap_with_spin_orbit_eV": 3.67}, "structure": {"cell": {"a": 9.87}, "sites": [["Tl", "8c", 0.25, 0.25, 0.25], ["Sn", "4a", 0, 0, 0], ["Cl", "24e", 0.247, 0, 0]], "relaxed_in": "r²SCAN+rVV10", "starting_structure": "a measured one from the Crystallography Open Database"}, "ground_state": {"method": "r²SCAN+rVV10", "program": "dft", "energy_above_hull_meV_per_atom": 0, "band_gap_eV": 2.81, "band_gap_with_spin_orbit_eV": 2.8, "magnetic_order": "none"}, "run_times": {"this_property": ["HSE06 single point, 2 runs (9 atoms): 6 s (16 k-points) and 14 s (4×4×4 k-mesh) on 16 vCPUs (AMD EPYC).", "HSE06+SOC single point (9 atoms, 16 k-points): 21 s on 16 vCPUs (AMD EPYC).", "Together these used 11 vCPU-minutes."]}}